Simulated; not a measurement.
{"formula": "GdVO4", "space_group": "P4/nbm", "property": "orbital make-up of the electronic states", "method": {"name": "r²SCAN, with Löwdin's projections of the states", "program": "our DFT code", "known_error": "In our tests on 61 crystals, our DFT code and VASP agreed within 0.05 eV on a centre and 1 point on a share nine times in ten, but another choice of orbitals often changes a share by 10 to 60% of itself, and typically moves a centre by 0.1 eV, or by 0.3 for an early metal's d and 0.7 for a metal's p."}, "notes": ["Our DFT code projects the states on free atoms' orbitals, made orthogonal by Löwdin's method, and our own script averages over energy, so counts and shares are approximate.", "A shell's centre is the mean energy of the middle 80% of its filled states, over all its element's atoms, and its marks are the means around their 10% and 90% points. Its count includes its share of the bonds, so a formally empty shell has one too.", "What a shell has below the lowest energy that is counted, as in the 2s bands of N, O and F, is left out, so its count can be short.", "r²SCAN puts Gd's filled 4f states about 3 eV too high, and its empty ones too low.", "Energies are from the valence-band top, and states are counted down to −12 eV. A shell may have gaps between its marks, so its centre is a mean and needn't be a level. Weight in a distant band can pull a mark far out, and the centre too.", "The shares of the highest filled and the lowest empty state are means over any states that are degenerate with them. Those within 0.3 eV can differ, since a flatter band nearby can outweigh that state.", "The rest of the states lies in shells that aren't named, such as most elements' outer s, or in no orbital, as between the atoms. Most metals' empty p shells aren't projected on, so their neighbours' counts and shares take in part of that weight.", "The d shell of Gd is wide enough to take in part of the neighbours' states, so its weight in the filled states can be too high.", "These states are calculated without spin–orbit coupling, which would split Gd 4f.", "The remaining notes are on the crystal's structure and ground state.", "The gap in r²SCAN is typically 20 to 30% too narrow, by our tests.", "r²SCAN can choose the wrong magnetic order, or give one to a crystal that really has none."], "structure": {"origin_choice": 2, "cell": {"a": 5.521, "c": 4.753}, "sites": [["Gd", "2a", 0.25, 0.25, 0], ["V", "2d", 0.75, 0.25, 0.5], ["O", "8m", 0.0815, 0.9185, 0.2641]], "relaxed_in": "r²SCAN", "starting_structure": "a calculated one from the Open Quantum Materials Database"}, "values": {"filled_shells": {"Gd 5d": {"electrons_per_atom": 1.1, "centre_eV": -3.21, "lower_mark_eV": -4.4, "upper_mark_eV": -1.1}, "Gd 4f": {"electrons_per_atom": 7.1, "centre_eV": -2.61, "lower_mark_eV": -3.1, "upper_mark_eV": -2.0}, "V 3d": {"electrons_per_atom": 2.9, "centre_eV": -3.55, "lower_mark_eV": -4.5, "upper_mark_eV": -2.1}, "O 2p": {"electrons_per_atom": 4.8, "centre_eV": -2.47, "lower_mark_eV": -4.2, "upper_mark_eV": -0.5}}, "shares_within_0.3_eV_of_the_valence_band_top_percent": {"O 2p": 94, "Gd 5d": 2, "Gd 4f": 1, "V 3d": 1, "the rest": 1}, "shares_within_0.3_eV_of_the_conduction_band_bottom_percent": {"V 3d": 72, "O 2p": 17, "Gd 5d": 8, "Gd 4f": 2, "the rest": 2}, "shares_of_the_highest_filled_state_percent": {"O 2p": 97, "Gd 4f": 2, "the rest": 1}, "shares_of_the_lowest_empty_state_percent": {"V 3d": 72, "Gd 5d": 16, "O 2p": 9, "the rest": 2}}, "ground_state": {"method": "r²SCAN", "program": "our DFT code", "energy_above_hull_meV_per_atom": 75, "magnetic_order": "antiferromagnetic"}, "notes_on_the_results": {"notes": ["The remaining notes are on the crystal's structure and ground state.", "The crystal's relaxation began in space group P2/c with 12 atoms in the primitive cell, and ended within 0.03 Å of the higher symmetry of space group P4/nbm.", "The crystal lies 75 meV per atom above another structure of this formula, a measured one (COD 1527824) in space group I4_1/amd."]}, "run_times": {"this_property": ["Our DFT code, r²SCAN single point with density of states (12 atoms, 150 k-points, 1,200-point k-mesh for the density of states, spin-polarised): 94 s on 16 vCPUs (AMD EPYC)."]}}